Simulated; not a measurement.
{"material": "amorphous Zr₆₃Si₂₃Ba₁₄ oxide", "nominal_atomic_percent": {"Ba": 4.9, "O": 65.03, "Si": 8.04, "Zr": 22.03}, "how_its_cells_were_made": "The learned potential PET-MAD-S 1.6 cooled 6 melts of about 100 atoms (starting temperature 3900 to 4400 K) at 87 to 98 K/ps, with its pressure corrected to DFT's, to 45% of their starting temperature, and then to 300 K in a few ps. VASP, in r²SCAN+rVV10 without spin, then relaxed each glass's atoms and volume at 0 K. Springs kept the hot anions from pairing. So fast a quench leaves more disorder than a real glass has, and the composition may really crystallise or unmix.", "cells": 6, "density": {"method": "The volume that VASP's r²SCAN+rVV10 gave after the learned potential's quench.", "known_error": "It was 4% from the measured density (root mean square) in 45 oxide glasses and dense films.", "g_per_cm3": 4.75}, "thermal_conductivity": {"method": "Calculated by the harmonic theory of Allen and Feldman, in r²SCAN+rVV10 without spin, by our plane-wave PAW DFT code. That relaxed each cell's atoms again at its volume, to 0.003 eV/Å, and found its force constants by perturbation theory, at 500 eV and Γ. They were interpolated to 4×4×4 wavevectors, with the long-ranged forces of the Born charges. A mode's diffusivity sums its couplings to the others by the heat flux, and we gave that sum's delta function a Gaussian's standard deviation of 1.1 to 1.2 meV, which is four spacings of the lower half of the modes. The modes have Bose–Einstein statistics, and the structure is frozen at every temperature. Anharmonicity, the long free paths of sound waves, any electrons' heat and a film's interfaces are left out.", "known_error": "It usually reads low, and it failed its check on films. For about 55 bulk oxide glasses at room temperature, it gave a median 0.8 of the measured value, and 0.65 to 1.1 for eight in ten. About a quarter of those were measured as diffusivities, which we multiplied by our own heat capacities. For 19 oxide and nitride films the median was 0.8 too, but that range was 0.5 to 1.6, and it predicted the changes between one laboratory's films no better than assuming none. In–Zn and In–Ga–Zn oxides read 0.45 to 0.75, and no oxide of Hf or Zr could be checked. Other temperatures are nearly unchecked, and the cold values can be much lower still, as Si₃N₄'s was at 100 K.", "numerical_tests": "In tests on three to fourteen oxide cells each, other k-points, a higher cutoff or HSE06 moved the value at 300 K by under 2%. Twice the atoms moved Al₂O₃'s by 2%, and SiO₂'s by −1 ± 8%. VASP's force constants, with our own sum, agreed within 3% in two cells.", "cautions": ["Some of these results are doubtful; see the notes after them."], "at_300_k_w_per_m_k": 0.744, "its_standard_error_over_the_cells": 0.02, "by_cell_at_300_k_w_per_m_k": {"1": 0.768, "2": 0.735, "3": 0.699, "4": 0.778, "5": 0.784, "6": 0.701}, "thermal_diffusivity_at_300_k_mm2_per_s": 0.34, "by_temperature_w_per_m_k": {"100 K": 0.38, "150 K": 0.522, "200 K": 0.622, "250 K": 0.694, "300 K": 0.744, "400 K": 0.808, "500 K": 0.844, "600 K": 0.866}, "notes_on_the_results": {"cautions": ["In cell 2, some interpolated modes away from Γ are imaginary, and are left out."]}}, "minimum_thermal_conductivity": {"method": "Cahill and Pohl's formula, for comparison, with the speeds of sound from Voigt's averages of VASP's r²SCAN+rVV10 elastic constants. For those a learned potential proposed how the ions follow a strain.", "known_error": "For about 75 oxides and nitrides, the value at 300 K was a median 1.0 times the measured one, and 0.7 to 1.6 for eight in ten. Such cells' Young's moduli average about a fifth under the measured ones, so the speeds are probably a tenth low.", "longitudinal_and_transverse_speeds_km_per_s": [5.23, 2.78], "at_300_k_w_per_m_k": 0.93, "at_high_temperature_w_per_m_k": 1.0}, "thermodynamics": {"method": "Our harmonic sums over the same r²SCAN+rVV10 modes of our DFT code, at constant volume.", "known_error": "They weren't checked against measurements. They leave out anharmonicity, expansion, the glass transition and the configurational entropy.", "heat_capacity_j_per_g_k": {"100 K": 0.189, "150 K": 0.286, "200 K": 0.361, "250 K": 0.418, "300 K": 0.46, "400 K": 0.517, "500 K": 0.551, "600 K": 0.572}, "vibrational_entropy_at_300_k_j_per_k_and_mole_of_atoms": 19.1, "zero_point_energy_mev_per_atom": 73.8}, "vibrations": {"method": "Our sums over the same harmonic r²SCAN+rVV10 modes and Allen–Feldman diffusivities of our DFT code, with the cells pooled. A participation ratio is 1 where all atoms share a mode's energy equally.", "known_error": "They weren't checked against measurements. In four cells of various glasses, VASP's wavenumbers agreed within about 5 cm⁻¹ (root mean square). So small a cell describes the lowest band poorly, and overstates a localised mode's participation ratio.", "columns": ["per cent of the modes", "their mean diffusivity in mm²/s", "per cent of the conductivity at 300 K", "their mean participation ratio at Γ", "per cent of the infrared intensity at Γ, by the Born charges of every cell"], "by_wavenumber_per_cm": {"0 to 100": [9.0, 0.561, 20.1, 0.18, 0.9], "100 to 200": [17.1, 0.417, 27.4, 0.36, 4.6], "200 to 300": [16.8, 0.326, 19.6, 0.4, 12.0], "300 to 400": [13.9, 0.26, 11.7, 0.37, 19.3], "400 to 500": [13.1, 0.268, 9.8, 0.33, 20.2], "500 to 600": [10.8, 0.257, 6.5, 0.3, 12.8], "600 to 700": [5.8, 0.266, 3.0, 0.22, 6.2], "700 to 800": [3.6, 0.163, 0.9, 0.1, 4.5], "800 to 900": [3.8, 0.085, 0.4, 0.08, 6.2], "900 to 1000": [4.2, 0.144, 0.5, 0.09, 9.1], "1000 to 1100": [1.6, 0.133, 0.2, 0.05, 3.5], "1100 to 1200": [0.2, 0.033, 0.0, 0.02, 0.6]}}, "dielectric_response": {"method": "Perturbation theory in r²SCAN+rVV10 by our DFT code, on a shifted 2×2×2 mesh, with the ions' part from the harmonic modes at Γ. One soft mode can dominate that part in a cell, so these are medians over every cell.", "known_error": "These weren't themselves checked against measurements. In 356 oxide cells both constants were a median 2% above those of a method in VASP, whose static constant erred by about 25% against measured oxides. That one was 1.6 to 1.8 times too high for five of nine films with much La or Zr, and only 0.4 to 0.6 of the four highest measured constants, those of Nb₂O₅, SrTa₂O₆, LaLuO₃ and a bismuth borate.", "electronic_dielectric_constant": 3.83, "static_dielectric_constant": 16.2, "mean_born_charges_e": {"Ba": 2.82, "O": -2.3, "Si": 3.5, "Zr": 4.85}}, "run_times": ["r²SCAN+rVV10 relaxation, perturbation theory with a field and Allen–Feldman sums in our DFT code, 6 runs (100 atoms): 479 to 560 s each on 16 vCPUs (AMD EPYC)."]}